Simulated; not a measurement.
{"formula": "SrCaPu2Te4", "space_group": "P2/m", "property": "magnetic ground state among collinear orders", "method": {"name": "r²SCAN+rVV10", "program": "dft", "known_error": "On compounds of Ce, Yb and the actinides in our tests, it told rightly whether a magnet has a net moment or is an antiferromagnet in 29 of 41, and gave moments to 30 of 43 that have no magnetic order."}, "notes": ["The moments are spins alone, and a site's is that within a sphere whose radius is about 0.4 of its atom's shortest bond.", "A label such as Pu1 counts that element's sites, in the structure's order.", "The values with spin–orbit coupling rest on a further run, with no atom moved and the spins started along c. All the others leave it out. A small change in an actinide's spin doesn't show that the coupling matters little.", "A partly filled 5f shell has several states in r²SCAN, and a calculation can end in one that is up to 0.1 eV per atom above the lowest, with another gap and another ranking of the magnetic orders. In our tests, r²SCAN's volumes for metals with moments on plutonium ran from 6% too small to 10% too large.", "The moments on plutonium are the spins alone, without the orbital moment, which opposes the spin and is usually as large or larger. The real moments on plutonium, and their order, may be quite different, and in many such metals they vanish. With five 5f electrons plutonium's real moment is about 1 μB at most, and with six it is zero, so a larger spin here doesn't mean a larger real moment.", "DFT can miss strong correlation in the 5f bands of plutonium, so the real states at the Fermi level may be quite different.", "r²SCAN+rVV10 can give a metal moments that are too large, or that the real one lacks, and can choose the wrong order."], "caution": "Some of these results are doubtful; see the notes after them.", "values": {"magnetic_order": "antiferromagnetic", "kind_of_order_is_decided_in_this_method": true, "net_moment_μB_per_formula_unit": 0.0, "site_moments_μB": {"Pu1": [5.44, -5.44], "Pu2": [5.36, -5.36], "Te1": [0.05, -0.05], "Te2": [0.05, -0.05]}, "with_spin_orbit": {"sizes_of_spin_moments_μB": {"Pu": 5.19}}, "without_it_on_the_same_k_points": {"sizes_of_spin_moments_μB": {"Pu": 5.4}}, "list_of_orders": [{"order": "the ground state's order (spins opposed in none of the Pu1–Pu1 pairs at 4.52 Å, none of the Pu2–Pu2 pairs at 4.52 Å, none of the Pu1–Pu2 pairs at 4.52 Å and all of the Pu1–Pu1 pairs at 7.93 Å)", "energy_meV_per_magnetic_atom": -13.3}, {"order": "parallel spins", "energy_meV_per_magnetic_atom": 0}, {"order": "spins opposed in none of the Pu1–Pu1 pairs at 4.52 Å, none of the Pu2–Pu2 pairs at 4.52 Å, half of the Pu1–Pu2 pairs at 4.52 Å and none of the Pu1–Pu1 pairs at 7.93 Å", "energy_meV_per_magnetic_atom": 34}, {"order": "spins opposed in all of the Pu1–Pu1 pairs at 4.52 Å, none of the Pu2–Pu2 pairs at 4.52 Å, half of the Pu1–Pu2 pairs at 4.52 Å and none of the Pu1–Pu1 pairs at 7.93 Å", "energy_meV_per_magnetic_atom": 64}]}, "structure": {"cell": {"a": 7.833, "b": 4.52, "c": 7.929, "beta": 109.22}, "sites": [["Sr", "1a", 0, 0, 0], ["Ca", "1e", 0.5, 0.5, 0], ["Pu", "1f", 0, 0.5, 0.5], ["Pu", "1g", 0.5, 0, 0.5], ["Te", "2m", 0.2552, 0, 0.7488], ["Te", "2n", 0.2574, 0.5, 0.2556]], "relaxed_in": "r²SCAN+rVV10", "starting_structure": "a calculated one from the Alexandria database"}, "ground_state": {"method": "r²SCAN+rVV10", "program": "dft", "energy_above_hull_meV_per_atom": 32}, "notes_on_the_results": {"notes": ["By their coarse meshes of k-points, the list's energies can be several meV off.", "Spins are parallel out to 7.83 Å, and opposed in all of the Pu1–Pu1 pairs at 7.93 Å and in all of the Pu1–Pu2 pairs at 7.93 Å. The spins form alternating (001) layers, 7.5 Å apart.", "This is the lowest state found from ten collinear starts. The list's distances and energies, per Pu, are from rougher runs with fewer k-points, on the structure relaxed from parallel spins. With the full k-points, and relaxed only where that promised a gain, this state lies 13.2 meV per Pu below parallel spins. Relaxing this order promised next to no gain, so its structure is the one to which the parallel start relaxed. The list leaves out further states, from +43 up."]}}